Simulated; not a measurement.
{"formula": "Ho5Au2Bi", "space_group": "I4/mcm", "property": "relaxed structure and formation energy", "method": {"name": "r²SCAN", "program": "our DFT code", "known_error": "On compounds of trivalent lanthanides with 4f in the core in our tests, it missed measured volumes by 1.5% and five formation enthalpies by 0.1 eV per atom on average. Its competing phases and elements may have used one too. Put on one zero, their energies agreed within 0.13 meV per atom in nine of ten, but about one magnetic run in fifty ended in another state."}, "notes": ["A learned potential took the relaxation's first steps, and DFT finished it. No distortion of lower symmetry was looked for, except any that an order of spins or orbitals brings, so the crystal may be unstable against one.", "The values with spin–orbit coupling rest on a further run, with no atom moved. All the others leave it out. The coupling's change in the states at the Fermi level is from a coarse mesh of k-points, which in our tests left it up to 0.06 per eV per atom off.", "The hull is built from a list of measured and predicted phases of these elements, in the same method. Most of those were relaxed by a learned potential and then loosely by DFT, which in a few left the potential's cell as it was.", "The states at the Fermi level are averaged over about 0.1 eV.", "A label such as Ho1 counts that element's sites, in the structure's order.", "Our list of phases has no other structure of this formula, so none was compared.", "Ho is calculated as trivalent, with its 4f electrons held in the core, so their moment and levels are left out. Its PAW file is pslibrary's, regenerated with an added f projector that was set by agreement with VASP.", "Its values with spin–orbit coupling are our DFT code's without it, plus the changes that VASP finds in r²SCAN, since our DFT code can't add it with our PAW files that hold 4f electrons in the core."], "values": {"formation_energy_eV_per_atom": -0.807, "energy_above_hull_meV_per_atom": 11, "band_gap_eV": 0.0, "states_at_fermi_level_per_eV_per_atom": 0.78, "unenhanced_sommerfeld_coefficient_mJ_per_K2_per_mol_of_atoms": 1.84, "density_g_per_cm3": 11.26, "volume_Å3_per_atom": 26.32, "magnetic_order_without_4f_moments": "none", "formation_energy_with_spin_orbit_eV_per_atom": -0.803, "band_gap_with_spin_orbit_eV": 0.0, "states_at_fermi_level_with_spin_orbit_per_eV_per_atom": 0.79, "dimensions_of_bonding": 3, "is_polar": false, "nearest_neighbours_Å": {"Ho–Au": 2.98, "Ho–Bi": 3.25}, "neighbours": {"Ho1": "4 Au at 3.12 Å, 2 Bi at 3.25 Å and 8 Ho at 3.55 Å", "Ho2": "3 Au at 2.98 Å, 2 Bi at 3.37 Å and 7 Ho at 3.51 to 3.79 Å", "Au": "8 Ho (6 at 2.98 and 2 at 3.12 Å) and 1 Au at 3.15 Å", "Bi": "10 Ho (2 at 3.25 and 8 at 3.37 Å)"}, "lowest_mixture_of_other_formulas": [{"formula": "Ho2Au", "space_group": "Pnma", "share_of_atoms": 0.75, "formation_energy_eV_per_atom": -0.733, "structure_is_from": "the Materials Project"}, {"formula": "HoBi", "space_group": "Fm-3m", "share_of_atoms": 0.25, "formation_energy_eV_per_atom": -1.075, "structure_is_from": "the Materials Project"}], "energy_above_that_mixture_meV_per_atom": 11}, "structure": {"cell": {"a": 8.053, "c": 12.989}, "sites": [["Ho", "4c", 0, 0, 0], ["Ho", "16l", 0.1542, 0.6542, 0.1398], ["Au", "8h", 0.3618, 0.8618, 0], ["Bi", "4a", 0, 0, 0.25]], "relaxed_in": "r²SCAN", "before_relaxation": {"source": "a calculated one from the Materials Project", "space_group": "I4/mcm", "cell": {"a": 8.065, "c": 12.998}, "sites": [["Ho", "4c", 0, 0, 0], ["Ho", "16l", 0.1542, 0.6542, 0.1394], ["Au", "8h", 0.3617, 0.8617, 0], ["Bi", "4a", 0, 0, 0.25]]}}, "notes_on_the_results": {"notes": ["The formation energy is relative to hcp Ho (with weak ferromagnetic 5d moments in r²SCAN; another order or stacking of that metal may lie slightly lower), fcc Au and rhombohedral Bi.", "The relaxed crystal is itself among the listed phases, one from the Materials Project, and the Materials Project or the COD lists a sample in its space group.", "Formation energies here have false steps from one lanthanide to the next. The energy above the hull mostly cancels these steps. These calculations overstate the lanthanides' contraction. In our r²SCAN tests against measured cells, insulators' volumes were typically 2% too large with Pr or Nd and 1 to 2% too small with Dy to Tm, against 0.5% too large with Y, La or Lu.", "No lower state came from starting with parallel or opposed spins.", "In r²SCAN the crystal came out without moments, but a metal with much Ho can have a lower state with weak 5d moments, as the element has. Its formation energy, and any height above the hull, would then be slightly too high."]}, "run_times": {"relaxation_and_ground_state": ["Our DFT code, r²SCAN single point, 9 runs (16 atoms): from 13 s (75 k-points, light settings) to 36 s (75 k-points, spin-polarised, light settings) on 4 vCPUs (AMD EPYC), summing to 4.4 min.", "Our DFT code, r²SCAN single point, 8 runs (spin-polarised, light settings): from 17 s (16 atoms, 75 k-points) to 34 s (32 atoms, 36 k-points) on 16 vCPUs (AMD EPYC), summing to 2.9 min.", "Our DFT code, r²SCAN relaxation (16 atoms, 5×5×5 k-mesh, 4 steps): 20 s on 16 vCPUs (AMD EPYC).", "Our DFT code, r²SCAN single point with band energies (16 atoms, 5×5×5 k-mesh, bands at 59 k-points): 15 s on 16 vCPUs (AMD EPYC)."]}}